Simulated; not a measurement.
{"formula": "Ta2Al", "space_group": "P4_2/mnm", "property": "cell", "units": {"volume": "Å³ per atom", "a": "Å", "c": "Å"}, "notes": ["A calculated cell leaves out zero-point and thermal expansion, unless its method names them.", "The starting structure is a calculated one from the Materials Project, with 30 atoms in the primitive cell.", "A method without structure_from relaxed the crystal itself. Its time sums all of its runs on this crystal, with any search of magnetic orders. A method with structure_from starts from that ground state, whose runs its time leaves out, and so does one with relaxed_again_from, which then relaxes the crystal by its own method. Runs on elements and free atoms, which many crystals share, are mostly left out too. Machines differ, so like runs' times can differ severalfold. K-points are counted before symmetry."], "calculated": {"learned potentials": [{"method": "MACE-MPA-0 (a learned potential that was trained on PBE), at its own relaxed structure and not DFT's", "program": "UPET 0.3.1; MACE 0.3.16; ASE 3.30", "calculation": "a look by learned potentials", "values": {"volume": 17.17}, "vCPU_hours": 0.53, "longest_run": "The learned potentials MACE-MPA-0, PET-MAD, PET-OMat and PET-OMATPES, relaxation in each (30 atoms): 54 s on 4 vCPUs (AMD EPYC)", "time_is_shared_with": ["PET-MAD", "PET-OMATPES", "PET-OMat"]}, {"method": "PET-MAD (a learned potential that was trained on r²SCAN), at its own relaxed structure and not DFT's", "program": "UPET 0.3.1; MACE 0.3.16; ASE 3.30", "calculation": "a look by learned potentials", "values": {"volume": 16.95}, "vCPU_hours": 0.53, "longest_run": "The learned potentials MACE-MPA-0, PET-MAD, PET-OMat and PET-OMATPES, relaxation in each (30 atoms): 54 s on 4 vCPUs (AMD EPYC)", "time_is_shared_with": ["PET-OMATPES", "PET-OMat", "MACE-MPA-0"]}, {"method": "PET-OMat (a learned potential that was trained on PBE), at its own relaxed structure and not DFT's", "program": "UPET 0.3.1; MACE 0.3.16; ASE 3.30", "calculation": "a look by learned potentials", "values": {"volume": 17.22}, "vCPU_hours": 0.53, "longest_run": "The learned potentials MACE-MPA-0, PET-MAD, PET-OMat and PET-OMATPES, relaxation in each (30 atoms): 54 s on 4 vCPUs (AMD EPYC)", "time_is_shared_with": ["PET-MAD", "PET-OMATPES", "MACE-MPA-0"]}, {"method": "PET-OMATPES (a learned potential that was trained on r²SCAN), at its own relaxed structure and not DFT's", "program": "UPET 0.3.1; MACE 0.3.16; ASE 3.30", "calculation": "a look by learned potentials", "values": {"volume": 16.98}, "vCPU_hours": 0.53, "longest_run": "The learned potentials MACE-MPA-0, PET-MAD, PET-OMat and PET-OMATPES, relaxation in each (30 atoms): 54 s on 4 vCPUs (AMD EPYC)", "time_is_shared_with": ["PET-MAD", "PET-OMat", "MACE-MPA-0"]}], "the local density approximation": [{"method": "LDA", "program": "our DFT code", "values": {"volume": 16.3, "a": 9.775, "c": 5.117}, "vCPU_hours": 0.41, "longest_run": "Our DFT code, LDA single point (30 atoms, 72 k-points, spin-polarised, light settings): 48 s on 4 vCPUs (Intel Xeon)"}], "GGAs": [{"method": "AM05", "program": "VASP 6.6.1", "values": {"volume": 16.65, "a": 9.841, "c": 5.156}}, {"method": "BLYP", "program": "our DFT code", "values": {"volume": 17.7, "a": 10.036, "c": 5.271}, "vCPU_hours": 0.52, "longest_run": "Our DFT code, BLYP single point (30 atoms, 24 k-points, spin-polarised): 45 s on 4 vCPUs (Intel Xeon)"}, {"method": "PBE", "program": "VASP 6.6.1", "values": {"volume": 17.18, "a": 9.939, "c": 5.218}}, {"method": "PBE", "program": "our DFT code", "values": {"volume": 17.19, "a": 9.944, "c": 5.216}, "vCPU_hours": 0.52, "longest_run": "Our DFT code, PBE single point (30 atoms, 72 k-points, spin-polarised, light settings): 50 s on 4 vCPUs (Intel Xeon)"}, {"method": "PBEsol", "program": "our DFT code", "values": {"volume": 16.7, "a": 9.852, "c": 5.162}, "vCPU_hours": 0.47, "longest_run": "Our DFT code, PBEsol single point (30 atoms, 72 k-points, spin-polarised, light settings): 50 s on 4 vCPUs (Intel Xeon)"}, {"method": "PBEsol", "program": "VASP 6.6.1", "values": {"volume": 16.7, "a": 9.849, "c": 5.164}}, {"method": "revPBE", "program": "our DFT code", "values": {"volume": 17.42, "a": 9.986, "c": 5.24}, "vCPU_hours": 0.59, "longest_run": "Our DFT code, revPBE single point (30 atoms, 180 k-points): 60 s on 16 vCPUs (Intel Xeon)"}, {"method": "RPBE", "program": "our DFT code", "values": {"volume": 17.5, "a": 10.001, "c": 5.249}, "vCPU_hours": 0.63, "longest_run": "Our DFT code, RPBE single point (30 atoms, 24 k-points, spin-polarised): 46 s on 4 vCPUs (Intel Xeon)"}], "GGAs with dispersion forces": [{"method": "BEEF-vdW", "program": "VASP 6.6.1", "values": {"volume": 17.2, "a": 9.941, "c": 5.221}}, {"method": "optB86b-vdW", "program": "VASP 6.6.1", "values": {"volume": 16.9, "a": 9.886, "c": 5.187}}, {"method": "optB88-vdW", "program": "VASP 6.6.1", "values": {"volume": 17.08, "a": 9.918, "c": 5.208}}, {"method": "PBE+D3", "program": "our DFT code", "values": {"volume": 16.68, "a": 9.842, "c": 5.164}, "vCPU_hours": 0.83, "longest_run": "Our DFT code, PBE+D3 single point with band energies (30 atoms, 90 k-points, bands at 72 k-points): 1.9 min on 16 vCPUs (Intel Xeon)"}, {"method": "rev-vdW-DF2", "program": "VASP 6.6.1", "values": {"volume": 16.92, "a": 9.89, "c": 5.189}}, {"method": "revPBE+D3", "program": "our DFT code", "values": {"volume": 16.48, "a": 9.801, "c": 5.145}, "vCPU_hours": 0.46, "longest_run": "Our DFT code, revPBE+D3 single point (30 atoms, 72 k-points, spin-polarised, light settings): 48 s on 4 vCPUs (Intel Xeon)"}, {"method": "rVV10", "program": "VASP 6.6.1", "values": {"volume": 17.4, "a": 9.976, "c": 5.244}}, {"method": "vdW-DF-cx", "program": "VASP 6.6.1", "values": {"volume": 16.76, "a": 9.862, "c": 5.171}}, {"method": "vdW-DF2", "program": "VASP 6.6.1", "values": {"volume": 17.94, "a": 10.076, "c": 5.302}}, {"method": "vdW-DF3-opt2", "program": "VASP 6.6.1", "values": {"volume": 16.87, "a": 9.881, "c": 5.184}}], "meta-GGAs": [{"method": "MS2", "program": "VASP 6.6.1", "values": {"volume": 16.65, "a": 9.839, "c": 5.159}}, {"method": "OFR2", "program": "VASP 6.6.1", "values": {"volume": 16.71, "a": 9.853, "c": 5.164}}, {"method": "revTPSS", "program": "VASP 6.6.1", "values": {"volume": 16.69, "a": 9.847, "c": 5.165}}, {"method": "r²SCAN", "program": "our DFT code", "values": {"volume": 16.96, "a": 9.904, "c": 5.188}, "vCPU_hours": 1.8, "longest_run": "Our DFT code, r²SCAN single point (60 atoms, 36 k-points, spin-polarised, light settings): 3.3 min on 16 vCPUs (Intel Xeon)"}, {"method": "r²SCAN", "program": "VASP 6.6.1", "values": {"volume": 16.92, "a": 9.893, "c": 5.187}}, {"method": "r²SCAN", "program": "ABINIT 10.8.3", "values": {"volume": 16.99, "a": 9.905, "c": 5.196}}, {"method": "r²SCAN+D3", "program": "our DFT code", "values": {"volume": 16.73, "a": 9.859, "c": 5.164}, "vCPU_hours": 1.9, "longest_run": "Our DFT code, r²SCAN+D3 single point (60 atoms, 36 k-points, spin-polarised, light settings): 2.6 min on 16 vCPUs (Intel Xeon)"}, {"method": "r²SCAN+D4", "program": "our DFT code", "values": {"volume": 16.88, "a": 9.888, "c": 5.18}, "vCPU_hours": 1.6, "longest_run": "Our DFT code, r²SCAN+D4 single point (60 atoms, 36 k-points, spin-polarised, light settings): 78 s on 16 vCPUs (Intel Xeon)"}, {"method": "r²SCAN+rVV10", "program": "our DFT code", "values": {"volume": 16.84, "a": 9.88, "c": 5.176}, "vCPU_hours": 2.0, "longest_run": "Our DFT code, r²SCAN+rVV10 single point (30 atoms, 72 k-points, spin-polarised, light settings): 78 s on 16 vCPUs (AMD EPYC)"}, {"method": "r²SCAN-L", "program": "VASP 6.6.1", "values": {"volume": 17.03, "a": 9.906, "c": 5.205}}, {"method": "SCAN", "program": "VASP 6.6.1", "values": {"volume": 16.62, "a": 9.837, "c": 5.152}}], "hybrid functionals": [{"method": "B3LYP", "program": "our DFT code", "values": {"volume": 17.39, "a": 9.989, "c": 5.228}, "vCPU_hours": 21, "longest_run": "Our DFT code, B3LYP single point (30 atoms, 45 k-points, spin-polarised): 13 min on 32 vCPUs (AMD EPYC)"}, {"method": "HSE06", "program": "our DFT code", "values": {"volume": 17.0, "a": 9.914, "c": 5.189}, "vCPU_hours": 13, "longest_run": "Our DFT code, HSE06 relaxation (30 atoms, 45 k-points, 4 steps): 6.9 min on 32 vCPUs (AMD EPYC)"}, {"method": "HSE06", "program": "VASP 6.6.1", "values": {"volume": 16.87, "a": 9.91, "c": 5.153}}, {"method": "HSE06+D3", "program": "our DFT code", "values": {"volume": 16.27, "a": 9.771, "c": 5.114}, "vCPU_hours": 14, "longest_run": "Our DFT code, HSE06+D3 relaxation (30 atoms, 45 k-points, 6 steps): 9.3 min on 32 vCPUs (Intel Xeon)"}, {"method": "HSEsol", "program": "our DFT code", "values": {"volume": 16.67, "a": 9.854, "c": 5.151}, "vCPU_hours": 13, "longest_run": "Our DFT code, HSEsol relaxation (30 atoms, 45 k-points, 6 steps): 10 min on 32 vCPUs (AMD EPYC)"}, {"method": "PBE0", "program": "our DFT code", "values": {"volume": 17.01, "a": 9.916, "c": 5.191}, "vCPU_hours": 23, "longest_run": "Our DFT code, PBE0 single point (30 atoms, 45 k-points, spin-polarised): 15 min on 32 vCPUs (Intel Xeon)"}, {"method": "r²SCAN0", "program": "our DFT code", "values": {"volume": 16.89, "a": 9.894, "c": 5.176}, "vCPU_hours": 24, "longest_run": "Our DFT code, r²SCAN0 relaxation (30 atoms, 45 k-points, 6 steps): 18 min on 32 vCPUs (AMD EPYC)"}, {"method": "r²SCANh", "program": "our DFT code", "values": {"volume": 16.94, "a": 9.906, "c": 5.177}, "vCPU_hours": 11, "longest_run": "Our DFT code, r²SCANh single point (30 atoms, 45 k-points, spin-polarised): 6.7 min on 32 vCPUs (AMD EPYC)"}]}, "without_a_value": [{"methods": ["LAK in VASP"], "why": "It gave no result. The electrons did not reach self-consistency."}]}